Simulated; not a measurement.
{"formula": "Ca2Ni9Ga", "space_group": "Cmmm", "property": "magnetic moments under pressure", "method": {"name": "r²SCAN, from cells of slightly less and more volume with the shape and atoms relaxed, at 0 K", "program": "dft", "known_error": "In our tests of r²SCAN on three strongly magnetic metals, the net moment's fall with pressure was within 12% of the measured one in two of them, but three times too small in YFe₂, and in 29 crystals whose d ln m/d ln V was 1 or more, another meta-GGA found no magnetic order in half, and typically differed by a factor of two in the rest."}, "notes": ["The remaining notes are on the crystal's structure and ground state.", "r²SCAN can give a metal moments that are too large, or that the real one lacks, and can choose the wrong order."], "caution": "The crystal's structure or ground state is in some doubt; see the notes after the results.", "structure": {"cell": {"a": 4.897, "b": 8.52, "c": 7.842}, "sites": [["Ca", "4k", 0, 0, 0.2378], ["Ni", "2b", 0.5, 0, 0], ["Ni", "4e", 0.25, 0.25, 0], ["Ni", "4f", 0.25, 0.25, 0.5], ["Ni", "8n", 0, 0.3294, 0.2481], ["Ga", "2c", 0.5, 0, 0.5]], "relaxed_in": "r²SCAN", "starting_structure": "a calculated one, made by putting other elements into a structure from the Materials Project or the Crystallography Open Database and relaxing it with the learned potential PET-OMat"}, "values": {"log_moment_slope_with_log_volume": 1.73, "hydrostatic_bulk_modulus_GPa": 134}, "ground_state": {"method": "r²SCAN", "program": "dft", "energy_above_hull_meV_per_atom": 7, "magnetic_order": "ferromagnetic", "kind_of_order_is_decided_in_this_method": false}, "notes_on_the_results": {"notes": ["With 2% less and more volume (steps of 0.02 in ln V), and the shape and atoms relaxed, in the same magnetic order, the pressure changes by +2.80 and −2.56 GPa, which is a bulk modulus of 134 GPa. Each 1% of volume changes a by 0.38%, b by 0.40% and c by 0.22%.", "The integral of the spin density's size, which is 0.38 μB per atom, changes by −3.49% when squeezed and by +3.44% when stretched, so d ln m/d ln V is 1.73. The net moment changes by −0.105 and +0.101 μB per formula unit.", "The remaining notes are on the crystal's structure and ground state.", "The magnetic order is undecided, since the lowest states are too close to rank with confidence."]}, "run_times": {"this_property": ["r²SCAN relaxation in a fixed cell, 6 runs (12 atoms, 600 k-points, spin-polarised): from 28 s (1 step) to 58 s (3 steps) on 16 vCPUs (AMD EPYC), summing to 4.3 min."]}}